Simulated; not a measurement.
{"formula": "Ca2Al2O5", "space_group": "Fmmm", "property": "point defect", "of": {"defect": "interstitial O"}, "method": {"name": "HSE06 supercell at one k-point, with the atoms held where r²SCAN left them after a search in PBEsol, and corrected for its size", "program": "VASP 6.6.1, with our DFT code for the band gap and the permittivities, and pydefect 0.10.1 for the correction"}, "notes": ["Charges from 0 to −2 were calculated, in a supercell of 90 atoms whose images lie 11.0 Å apart. There, at one mean-value k-point, away from Γ, VASP relaxed nine defect structures with PBEsol, and then, with r²SCAN, the best at each charge that the defect held. A relaxation stops, often at its first step in the second functional, once it is predicted to gain under 4 meV more in the first or 8 meV in the second, and that gain is counted. One that runs out of steps may have up to 50 meV left. The size correction (after Kumagai and Oba) uses a static permittivity of 9.8 to 11.7 by axis.", "Only its likeliest places were calculated, so a lower one may have been missed. Only the nearest neighbours are listed, so longer bonds may be left out.", "The remaining notes are on the crystal's structure and ground state.", "The crystal lies 28 meV per atom above another structure of this formula, a measured one (COD 9002389) in space group Ima2.", "The gap in r²SCAN is typically 20 to 30% too narrow, by our tests."], "caution": "Some of these results are doubtful; see the notes after them.", "structure": {"cell": {"a": 7.439, "b": 7.616, "c": 14.447}, "sites": [["Ca", "16m", 0, 0.227, 0.1437], ["Al", "8d", 0.25, 0, 0.25], ["Al", "8g", 0.3232, 0, 0], ["O", "8f", 0.25, 0.25, 0.25], ["O", "8h", 0, 0.3356, 0], ["O", "8i", 0, 0, 0.2619], ["O", "16n", 0.2185, 0, 0.1082]], "relaxed_in": "r²SCAN", "starting_structure": "a calculated one from the Alexandria database"}, "values": {"host_band_gap_eV": 5.16, "stable_charges": [0, -2], "further_charges_may_be_stable": true, "transition_levels": [{"charges": "0/-2", "above_valence_band_eV": 2.32, "below_conduction_band_eV": 2.83}]}, "ground_state": {"method": "r²SCAN", "program": "our DFT code", "energy_above_hull_meV_per_atom": 28, "magnetic_order": "none"}, "notes_on_the_results": {"notes": ["VASP then ran HSE06 on three of the defect's structures and on the perfect cell, with the atoms held. Those are the states that were stable in r²SCAN or might become so, and the hybrid hasn't tested any other charge. The valence-band top is the perfect cell's highest level, moved by r²SCAN's step from its k-point to the true top, and the gap of 5.2 eV is HSE06's by our DFT code.", "As the Fermi level rises through the gap, the defect's charge goes from 0 to −2. (0/−2) lies 2.32 eV above the valence-band top and 2.83 eV below the conduction-band bottom. It takes more than one electron at once, but there the charge −1 lies 0.05 eV higher, so near that a negative U isn't shown. No positive state was found to be stable in the gap.", "Counting from the valence-band top, the study from r²SCAN's energies, in the same gap, has (0/−1) at 2.18 eV; (−1/−2) at 2.28 eV.", "At a charge of −2, it has 2 Al at 1.95 to 1.99 Å and 4 Ca at 2.49 to 2.68 Å. At a charge of 0, it has 1 O at 1.56 Å and 1 Al at 1.77 Å.", "At a charge of 0, HSE06 leaves a force of 1.4 eV/Å, net of any in the perfect cell, on an atom, so that state might gain up to some tenths of an eV by relaxing.", "No run was made at a positive charge, since the search stops where PBEsol shows no level of the defect's own for more holes, so such a state isn't ruled out.", "HSE06 often makes so wide a gap too narrow, by a few tenths of an eV or, in the widest, by over 2 eV, so levels may lie further from one edge or both than is given, and one just inside the true gap may be missed."], "on_the_method": {"known_error": "This sort of defect wasn't checked systematically, but donors' levels deeper than 0.1 eV were 0.3 eV from measured ones on average, and anion vacancies' 0.5 eV."}}, "run_times": {"this_property": ["Our DFT code, r²SCAN single point (18 atoms, 45 k-points): 8 s on 4 vCPUs (AMD EPYC).", "Our DFT code, HSE06 single point (18 atoms, 32 k-points): 25 s on 16 vCPUs (AMD EPYC).", "Our DFT code, r²SCAN single point with band energies (18 atoms, 96 k-points, bands at 4 k-points): 15 s on 4 vCPUs (AMD EPYC).", "Our DFT code, r²SCAN DFPT Γ-point phonons, permittivity and Born charges with their ground state (18 atoms, 45 k-points, further k-points of its own for the field's response): 24 s on 16 vCPUs (AMD EPYC).", "pydefect, finite-size charge corrections, 8 runs: 2 s each on 4 vCPUs (AMD EPYC), summing to 16 s.", "Its runs, timed or not, include those on the perfect crystal, and the semilocal search for the defect's structures."]}}